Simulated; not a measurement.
{"formula": "La2MgHfO6", "space_group": "R-3", "property": "band gap under pressure", "method": {"name": "r²SCAN, from cells of slightly less and more volume with the shape and atoms relaxed, at 0 K", "program": "dft", "known_error": "In our tests of r²SCAN on nine mostly stiff crystals without moments, the gap's dE/d ln V was on average 1.0 eV from the measured one and its dE/dP 7 meV per GPa, though a soft crystal's error per GPa can be many times that."}, "notes": ["The slopes leave out spin–orbit coupling, which can change them.", "The remaining notes are on the crystal's structure and ground state.", "The gap in r²SCAN is typically 20 to 30% too narrow, by our tests."], "caution": "Some of these results are doubtful; see the notes after them.", "values": {"gap_slope_with_pressure_meV_per_GPa": 6.0, "gap_slope_with_log_volume_eV": -0.91, "least_direct_gap_slope_with_log_volume_eV": -1.13, "hydrostatic_bulk_modulus_GPa": 151}, "structure": {"cell": {"a": 5.732, "c": 13.78}, "sites": [["La", "6c", 0, 0, 0.2481], ["Mg", "3a", 0, 0, 0], ["Hf", "3b", 0, 0, 0.5], ["O", "18f", 0.0008, 0.4145, 0.2498]], "relaxed_in": "r²SCAN", "starting_structure": "a calculated one from the Alexandria database"}, "ground_state": {"method": "r²SCAN", "program": "dft", "energy_above_hull_meV_per_atom": 18, "band_gap_eV": 4.85, "band_gap_with_spin_orbit_eV": 4.84, "magnetic_order": "none"}, "notes_on_the_results": {"notes": ["With 2% less and more volume (steps of 0.02 in ln V), and the shape and atoms relaxed, the pressure changes by +3.16 and −2.87 GPa, which is a bulk modulus of 151 GPa. Each 1% of volume changes a by 0.28% and c by 0.43%.", "The r²SCAN gap changes by +18 meV when squeezed and by −19 meV when stretched, so dE/d ln V is −0.91 eV and dE/dP is 6.0 meV per GPa.", "The least direct gap changes by +22 meV when squeezed and by −23 meV when stretched, so its dE/d ln V is −1.13 eV and its dE/dP is 7.5 meV per GPa.", "A small strain leads to a lower energy, so the structure may be unstable, and these results are for it with its symmetry kept.", "A slope of under 1 eV in the volume is within the method's error, so even its sign is unsure.", "The remaining notes are on the crystal's structure and ground state.", "The crystal lies 18 meV per atom above another structure of this formula, one from Alexandria in space group P2_1/c."]}, "run_times": {"this_property": ["r²SCAN relaxation in a fixed cell, 5 runs (10 atoms, 7×7×7 k-mesh): from 4 s (1 step) to 8 s (5 steps) on 16 vCPUs, summing to 33 s.", "r²SCAN single point with band energies, 3 runs (10 atoms, 4×4×4 k-mesh, bands at 44 k-points): 7 s each on 4 vCPUs (Intel Xeon), summing to 21 s.", "Together these used 10 vCPU-minutes."]}}